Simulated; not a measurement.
{"formula": "Sc12Co6Rh", "space_group": "Im-3", "property": "magnetocrystalline anisotropy and orbital moments", "method": {"name": "r²SCAN with spin–orbit coupling, by second variation with a local stand-in for r²SCAN's exchange–correlation kernel in the spins' response", "program": "dft", "known_error": "We haven't tested its orbital moments against measurements."}, "notes": ["Orbital moments are means over a site's atoms, within atomic spheres, in second variation, and positive where parallel to the atom's spin.", "The finest k-mesh has 125 points, with 191 empty bands and a smearing of 0.1 eV.", "The remaining notes are on the crystal's structure and ground state.", "r²SCAN puts the magnetic metals Cr, Fe and Co too low in energy beside many of their compounds, so one that has been made can seem unstable, most of all where that element is among its competing phases.", "r²SCAN can give a metal moments that are too large, or that the real one lacks, and can choose the wrong order."], "values": {"anisotropy_constant_MJ_per_m3": null, "orbital_moments_μB": {"spins along a": {"Sc": -0.002, "Co": 0.031, "Rh": 0.009}}}, "structure": {"cell": {"a": 8.873}, "sites": [["Sc", "24g", 0, 0.1929, 0.2915], ["Co", "12e", 0.1207, 0, 0.5], ["Rh", "2a", 0, 0, 0]], "relaxed_in": "r²SCAN", "starting_structure": "a calculated one from the Alexandria database"}, "ground_state": {"method": "r²SCAN", "program": "dft", "energy_above_hull_meV_per_atom": 109, "magnetic_order": "ferrimagnetic"}, "notes_on_the_results": {"notes": ["Spin–orbit coupling is added to the collinear state by second variation. In r²SCAN the spin moments within atomic spheres are Sc −0.14, Co 0.78, Rh 0.05 μB.", "The crystal and its order are cubic, so to second order in the coupling no direction is favoured. The fourth-order constant that is left isn't calculated. In a metal it is usually some hundredths of a MJ/m³, but can be much more where an atom has a large orbital moment."]}, "run_times": {"this_property": ["r²SCAN single point with force-theorem magnetic anisotropy (19 atoms, 5×5×5 k-mesh, spin-polarised): 63 s on 16 vCPUs (Intel Xeon)."]}}